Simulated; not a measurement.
{"formula": "V2Fe2Co", "space_group": "Cmc2_1", "property": "magnetocrystalline anisotropy and orbital moments", "method": {"name": "r²SCAN with spin–orbit coupling, in the projected form, by second variation, summed by tetrahedra, without the spins' canting", "program": "dft", "known_error": "On 20 ferromagnetic metals in our tests, given their measured structures and orders, it had the measured easy direction for 16 and the anisotropy constant within a factor of two for 10, but another order can reverse its sign. r²SCAN has no unique form for spins that can tilt. On 60 random magnets with small cells, in the DFT code but with smearing, older PAW data and coarser k-meshes, the spin–orbit part in its multicollinear form, which we trust less, differed from the projected form's by a median of 21%, and had the other sign for 6."}, "notes": ["These values belong to the calculated collinear order, which may well not be the real one, and another order would have others.", "The anisotropy field is 2K/M, the magnetic hardness is √(K/μ₀M²), and the bound on the energy product is for a coercivity as large as that field.", "The anisotropy is for 0 K, and includes the dipolar energy. We haven't tested the orbital moments against measurements.", "The remaining notes are on the crystal's structure and ground state.", "r²SCAN puts the magnetic metals Cr, Fe and Co too low in energy beside many of their compounds, so one that has been made can seem unstable, most of all where that element is among its competing phases.", "r²SCAN can give a metal moments that are too large, or that the real one lacks, and can choose the wrong order."], "caution": "Some of these results are doubtful; see the notes after them.", "structure": {"cell": {"a": 4.14, "b": 11.965, "c": 4.864}, "sites": [["V", "4a", 0, 0.0862, 0], ["V", "4a", 0, 0.3006, 0.1729], ["Fe", "4a", 0, 0.3127, 0.6709], ["Fe", "4a", 0, 0.4992, 0.322], ["Co", "4a", 0, 0.1168, 0.4981]], "relaxed_in": "r²SCAN", "starting_structure": "a calculated one from the Alexandria database"}, "values": {"anisotropy_constant_MJ_per_m3": 0.11, "anisotropy_energy_meV_per_magnetic_atom": 0.0081, "easy_axis": "b", "hard_axis": "c", "direction_is_clear_of_the_k_point_error": true, "anisotropy_field_T": 0.46, "magnetic_hardness_parameter": 0.62, "bound_on_the_energy_product_kJ_per_m3": 70, "spin_magnetisation_T": 0.59, "orbital_moments_μB": {"spins along b": {"V1": -0.024, "V2": -0.018, "Fe1": 0.042, "Fe2": 0.048, "Co": 0.06}, "spins along a": {"V1": -0.014, "V2": -0.017, "Fe1": 0.044, "Fe2": 0.049, "Co": 0.051}}}, "ground_state": {"method": "r²SCAN", "program": "dft", "energy_above_hull_meV_per_atom": 220, "magnetic_order": "ferrimagnetic"}, "notes_on_the_results": {"notes": ["In the calculated order, spins are parallel out to 2.37 Å, and opposed in all of the Fe1–V2 pairs at 2.43 Å and in all of the Co–V1 pairs at 2.43 Å. An element's sites are numbered as they come in the structure. The real crystal's pattern can be another.", "Spin–orbit coupling is added to the collinear state by second variation. In r²SCAN the spin moments within atomic spheres are V1 −1.00, V2 −1.02, Fe1 2.00, Fe2 2.41, Co 1.33 μB. The magnetic atoms are taken to be those of V1, V2, Fe1, Fe2 and Co.", "The easiest direction is b. Spins along a cost 0.0081 meV per magnetic atom more, and along c, the hardest, 0.0153. The barrier between the first two is K = 0.108 MJ/m³, to within about 0.041 from the k-points and how they are summed.", "In meV per magnetic atom, the energy along a less that along b is made of −0.0044 from spin–orbit coupling in second variation with smearing, −0.0012 from removing the smearing and +0.0137 from the dipolar fields between the atoms (without a sample's shape). Half the change in each element's spin–orbit energy is V +0.0072, Fe −0.0255, Co +0.0138. That splits what two elements cause together equally between them, and would add up to the first part if second order were exact.", "Orbital moments are means over a site's atoms, projected on orthogonalised (Löwdin) atomic orbitals, in second variation, and positive where parallel to the atom's spin.", "The elements' parts nearly cancel, so second variation may be far off a self-consistent result.", "The dipolar part is summed over the spin density of the run without spin–orbit coupling. It leaves out each atom's field on itself, taking an atom to be all the points that lie nearest to it. With touching spheres as the atoms, it would be +0.0142 meV per magnetic atom, in place of +0.0137.", "In its projected form, r²SCAN sees the spin density only along the direction that is being tested, so a tilt of the spins away from that direction has no exchange field. Symmetry lets the spins cant when they lie along some of these directions. The projected form leaves out the energy of that canting, which can exceed the whole anisotropy, and reverse its sign.", "The finest k-mesh has 3,072 points. The directions' energies are summed on it by tetrahedra, which have no smearing but converge more slowly with the k-mesh. The density, the spin and orbital moments and the elements' shares have a Gaussian smearing of 0.1 eV. The PAW data and the cutoff, of 561 eV, are the defaults of the DFT code."]}, "run_times": {"this_property": ["r²SCAN single point (10 atoms, 384 k-points, spin-polarised): 81 s on 4 vCPUs (Intel Xeon).", "NumPy and SciPy, dipolar sum over the spin density: 8 s on 4 vCPUs (Intel Xeon).", "r²SCAN single point with force-theorem magnetic anisotropy, continued from the converged state (10 atoms, 384 k-points, 3,072-point k-mesh for the non-self-consistent bands, spin-polarised): 15 min on 4 vCPUs (Intel Xeon).", "Together these used 67 vCPU-minutes."]}}